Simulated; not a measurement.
{"formula": "Pb4Zr3TiO12", "space_group": "P1", "property": "surface energy and band edges", "of": {"face": "(1 1 0)", "terminations": ["O, with 0.5 O (out of 2 O) at 0.12 Å, Pb at 0.31 Å, Zr at 0.75 Å, 3 O at 1.17 Å and Pb at 1.52 Å beneath it as cut", "1.5 O (out of 2 O), with Zr at 0.63 Å beneath it as cut"]}, "method": {"name": "r²SCAN on a slab", "program": "dft"}, "notes": ["The cut isn't flat, but goes round some atoms.", "The slab's two sides differ, so its energy and stress are their means, and any pair of numbers is in the order of the terminations.", "The slab is bare and stoichiometric. A learned potential (PET-OMat) chose its cut.", "The values leave out spin–orbit coupling.", "The remaining notes are on the crystal's structure and ground state.", "In a wide-gap oxide of Ti, V, Nb, Ta, Mo or W, the gap in r²SCAN is typically 0 to 15% below the measured edge of absorption, by our tests.", "With spin–orbit coupling a gap in r²SCAN is usually too narrow, so it needn't be nearer the real one than the gap without."], "caution": "Some of these results are doubtful; see the notes after them.", "values": {"mean_surface_energy_J_per_m2": null, "ionisation_energy_eV": null, "electron_affinity_eV": null}, "structure": {"cell": {"a": 5.81, "b": 5.876, "c": 10.075, "alpha": 73.4, "beta": 90.15, "gamma": 60.12}, "sites": [["Pb", "1a", 0, 0, 0], ["Pb", "1a", 0.2376, 0.5019, 0.7444], ["Pb", "1a", 0.4798, 0.0087, 0.476], ["Pb", "1a", 0.7277, 0.5178, 0.2364], ["Zr", "1a", 0.1369, 0.6946, 0.3721], ["Zr", "1a", 0.6442, 0.6903, 0.8777], ["Zr", "1a", 0.892, 0.1885, 0.6255], ["Ti", "1a", 0.3901, 0.1994, 0.1219], ["O", "1a", 0.0122, 0.8871, 0.5159], ["O", "1a", 0.0321, 0.3847, 0.0228], ["O", "1a", 0.0361, 0.3901, 0.4848], ["O", "1a", 0.2971, 0.8864, 0.7402], ["O", "1a", 0.3059, 0.9024, 0.2602], ["O", "1a", 0.3111, 0.3876, 0.2541], ["O", "1a", 0.5038, 0.9061, 0.0148], ["O", "1a", 0.5144, 0.39, 0.5116], ["O", "1a", 0.5263, 0.3901, -0.0004], ["O", "1a", 0.7748, 0.9036, 0.2382], ["O", "1a", 0.8227, 0.8853, 0.7706], ["O", "1a", 0.82, 0.3858, 0.7708]], "relaxed_in": "r²SCAN", "starting_structure": "a calculated one from the Materials Project", "slab": {"atoms": 200, "thickness_A": 24.9, "surface_cell": {"a": 10.08, "b": 11.71, "gamma": 73.1}}}, "ground_state": {"method": "r²SCAN", "program": "dft", "energy_above_hull_meV_per_atom": 35, "magnetic_order": "none"}, "notes_on_the_results": {"notes": ["As cut, the slab has an electric field inside, from a polar cut or from charge that passes between its sides, and it wasn't relaxed. Another termination of this face needn't have one. Such a field tilts a slab's levels, and makes its energy depend on its thickness. So its figures are unreliable, and none is given as a value.", "The cut breaks 8.0 Zr–O (2.03 to 2.25 Å), 7.1 Pb–O (2.43 to 2.74 Å) and 0.9 Ti–O (2.17 Å) bonds per nm², besides 4.4 Pb–O (2.82 to 2.91 Å) contacts, for the two new faces together."], "on_the_method": {"known_error": "None applies, since it gives no value."}}, "run_times": {"this_property": ["The learned potential PET-OMat, first guess at the structure, which DFT may not use (20 atoms): 10 s on 4 vCPUs (AMD EPYC).", "The learned potential PET-OMat, screening and relaxations of candidate slabs, 6 runs (at most 128 atoms): from 2.5 min (1 face) to 12 min (18 faces) on 16 vCPUs, summing to 34 min.", "r²SCAN single point, 12 runs: from 14 s (40 atoms, 20 k-points) to 7.7 min (100 atoms, 50 k-points, cell with vacuum) on 16 vCPUs (AMD EPYC), summing to 35 min.", "r²SCAN single point, 2 runs (20 atoms, 48 k-points): 18 to 27 s each on 4 vCPUs (AMD EPYC).", "r²SCAN single point, 4 runs (200 atoms, cell with vacuum): from 9.6 min to 13 min (both of those: 30 k-points) on 32 vCPUs (AMD EPYC), summing to 43 min.", "r²SCAN single point, 14 runs: from 12 s (40 atoms, 20 k-points) to 7.1 min (100 atoms, 50 k-points, cell with vacuum) on 16 vCPUs, summing to 36 min.", "r²SCAN single point, 2 runs (20 atoms): 21 s (40 k-points) and 23 s (48 k-points) on 4 vCPUs (AMD EPYC).", "r²SCAN single point with band energies (20 atoms, 24 k-points, bands at 1 k-point): 17 s on 4 vCPUs (AMD EPYC).", "HSE06 single point with band energies (20 atoms, 24 k-points, bands at 3 k-points): 43 s on 16 vCPUs (AMD EPYC).", "Together these used 51 vCPU-hours.", "These runs were for 10 cuts of its faces together."]}}